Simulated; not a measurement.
{"formula": "NiCuSn2", "space_group": "P-3m1", "property": "electric field gradients and quadrupole couplings", "method": {"name": "r²SCAN", "program": "our DFT code", "known_error": "In our tests on 74 crystals, 83 quadrupole couplings of various elements lay typically 10% from the measured ones, and within 25% four times in five, though small ones can be far off."}, "notes": ["The gradients are for atoms at rest. Vzz is the tensor's principal value of largest size. A coupling is the size of eQVzz/h, for the isotope's tabulated quadrupole moment Q (Stone, IAEA, INDC(NDS)-0833, 2021).", "Spin–orbit coupling is left out, which can move the gradients at and beside Sn. In our tests it moved some heavy elements' by next to nothing, and Bi's in Bi₂Se₃ by over half.", "The gradient at Ni is less sure than the known error says. In our repeats of gradients over 0.3 × 10²¹ V/m² that passed our other checks, our DFT code's and VASP's sizes differed by over a quarter at 17 of 48 sites of Ni and 12 of 44 of Ir, against 4% of all others.", "The remaining notes are on the crystal's structure and ground state.", "r²SCAN puts grey tin, the reference for Sn, about 0.1 eV per atom too far below white tin, the metal (against the real difference in Mehl et al., arXiv:2010.07168). So a metal's formation energy can be about 0.1 eV too high for each Sn atom, as our fit to measured intermetallics also finds, with a wide scatter. That changes its energy above the hull only where elemental Sn is a competing phase."], "caution": "Some of these results are doubtful; see the notes after them.", "values": {"sites": {"Ni": {"Vzz_1e21_V_per_m2": -2.8, "asymmetry": 0.0, "isotope": "61Ni", "quadrupole_coupling_size_MHz": 11.0, "highest_NQR_line_MHz": 5.49}, "Cu": {"Vzz_1e21_V_per_m2": -5.48, "asymmetry": 0.0, "Vzz_axis": "along c (towards a neighbouring Ni)", "isotope": "63Cu", "quadrupole_coupling_size_MHz": 29.2, "highest_NQR_line_MHz": 14.6}, "Sn": {"Vzz_1e21_V_per_m2": 8.14, "asymmetry": 0.0}}}, "structure": {"cell": {"a": 4.021, "c": 5.06}, "sites": [["Ni", "1a", 0, 0, 0], ["Cu", "1b", 0, 0, 0.5], ["Sn", "2d", "1/3", "2/3", 0.2332]], "relaxed_in": "r²SCAN", "starting_structure": "a guess, made by putting other elements into another crystal's structure, and relaxing or resizing it with learned potentials"}, "ground_state": {"method": "r²SCAN", "program": "our DFT code", "energy_above_hull_meV_per_atom": 11, "magnetic_order": "none"}, "notes_on_the_results": {"notes": ["By Löwdin's projections, Cu's d orbitals hold 9.71 electrons, and dxy + dx²−y² − (dxz + dyz)/2 − dz² is 0.00, with z along the axis of Vzz. These counts move charge from anions to cations, so they compare only between sites with like neighbours, and to about 0.03 electron. A positive imbalance makes Vzz more positive, but uneven p orbitals, which aren't counted, often outweigh it.", "At Ni and Sn, a coarser mesh of k-points may change the gradient by up to a quarter, or by 0.04 × 10²¹ V/m² where it is small."]}, "run_times": {"this_property": ["Our DFT code, r²SCAN single point with electric field gradients (4 atoms, 16,896 k-points): 32 s on 16 vCPUs (AMD EPYC).", "Our DFT code, r²SCAN single point with electric field gradients (4 atoms, 6,174 k-points): 32 s on 4 vCPUs (AMD EPYC).", "Our DFT code, r²SCAN single point (4 atoms, 3,757 k-points): 32 s on 4 vCPUs (AMD EPYC).", "Together these used 13 vCPU-minutes."]}}